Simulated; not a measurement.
{"formula": "C12H11HgI2N9O", "space_group": "P-1", "property": "electric field gradients and quadrupole couplings", "method": {"name": "r²SCAN+rVV10", "program": "dft", "known_error": "These runs use's own PAW data, which differ from the ground state's."}, "notes": ["The gradients are for atoms at rest. Vzz is the tensor's principal value of largest size. A coupling is the size of eQVzz/h, for the isotope's tabulated quadrupole moment Q (Stone, IAEA, INDC(NDS)-0833, 2021). A site's number counts its element's sites in the structure's order.", "Spin–orbit coupling is left out, which can move the gradients at and beside Hg and I. In our tests it moved some heavy elements' by next to nothing, and Bi's in Bi₂Se₃ by over half.", "We haven't compared a gradient at Hg with measurement, so the known error doesn't cover it.", "Our tests had no ²H, and no ¹⁴N in a molecule. Where water or a CH₃, NH₃ or NH₄ group turns, a measured coupling is an average, and can be far smaller.", "The remaining notes are on the crystal's structure and ground state.", "In a crystal of molecules, the gap in r²SCAN+rVV10 was typically 35 to 45% narrower than by G₀W₀ in our tests.", "With spin–orbit coupling a gap in r²SCAN+rVV10 is usually too narrow, so it needn't be nearer the real one than the gap without."], "caution": "Some of these results are doubtful; see the notes after them.", "values": {"sites": {"Hg": {"Vzz_1e21_V_per_m2": -37.3, "asymmetry": 0.17, "Vzz_axis": "at 88° to its shortest bond (to N)", "isotope": "201Hg", "quadrupole_coupling_size_MHz": 349, "highest_NQR_line_MHz": 175}, "C1": {"Vzz_1e21_V_per_m2": 2.51, "asymmetry": 0.64}, "C2": {"Vzz_1e21_V_per_m2": -3.3, "asymmetry": 0.07}, "C3": {"Vzz_1e21_V_per_m2": -3.28, "asymmetry": 0.09}, "C4": {"Vzz_1e21_V_per_m2": 2.87, "asymmetry": 0.76}, "C5": {"Vzz_1e21_V_per_m2": 2.1, "asymmetry": 0.39}, "C6": {"Vzz_1e21_V_per_m2": 2.13, "asymmetry": 0.32}, "C7": {"Vzz_1e21_V_per_m2": 2.63, "asymmetry": 0.54}, "C8": {"Vzz_1e21_V_per_m2": 1.99, "asymmetry": 0.31}, "C9": {"Vzz_1e21_V_per_m2": -3.5, "asymmetry": 0.1}, "C10": {"Vzz_1e21_V_per_m2": 2.79, "asymmetry": 0.69}, "C11": {"Vzz_1e21_V_per_m2": 2.67, "asymmetry": 0.5}, "C12": {"Vzz_1e21_V_per_m2": 2.83, "asymmetry": 0.68}, "O": {"Vzz_1e21_V_per_m2": -14.3, "asymmetry": 0.82, "isotope": "17O", "quadrupole_coupling_size_MHz": 8.86, "highest_NQR_line_MHz": 2.42}, "N1": {"Vzz_1e21_V_per_m2": -6.49, "asymmetry": 0.47, "isotope": "14N", "quadrupole_coupling_size_MHz": 3.21, "highest_NQR_line_MHz": 2.79}, "N2": {"Vzz_1e21_V_per_m2": -8.28, "asymmetry": 1.0, "isotope": "14N", "quadrupole_coupling_size_MHz": 4.09, "highest_NQR_line_MHz": 4.09}, "N3": {"Vzz_1e21_V_per_m2": -7.64, "asymmetry": 0.29, "isotope": "14N", "quadrupole_coupling_size_MHz": 3.78, "highest_NQR_line_MHz": 3.11}, "N4": {"Vzz_1e21_V_per_m2": -6.49, "asymmetry": 0.47, "isotope": "14N", "quadrupole_coupling_size_MHz": 3.21, "highest_NQR_line_MHz": 2.78}, "N5": {"Vzz_1e21_V_per_m2": -6.21, "asymmetry": 0.47, "isotope": "14N", "quadrupole_coupling_size_MHz": 3.07, "highest_NQR_line_MHz": 2.66}, "N6": {"Vzz_1e21_V_per_m2": -7.86, "asymmetry": 0.25, "isotope": "14N", "quadrupole_coupling_size_MHz": 3.89, "highest_NQR_line_MHz": 3.16}, "N7": {"Vzz_1e21_V_per_m2": -8.85, "asymmetry": 0.91, "isotope": "14N", "quadrupole_coupling_size_MHz": 4.37, "highest_NQR_line_MHz": 4.27}, "N8": {"Vzz_1e21_V_per_m2": -6.42, "asymmetry": 0.48, "isotope": "14N", "quadrupole_coupling_size_MHz": 3.17, "highest_NQR_line_MHz": 2.76}, "N9": {"Vzz_1e21_V_per_m2": 8.37, "asymmetry": 0.97, "isotope": "14N", "quadrupole_coupling_size_MHz": 4.14, "highest_NQR_line_MHz": 4.1}, "H1": {"Vzz_1e21_V_per_m2": 2.74, "asymmetry": 0.08, "isotope": "2H", "quadrupole_coupling_size_MHz": 0.189, "highest_NQR_line_MHz": 0.146}, "H2": {"Vzz_1e21_V_per_m2": 2.87, "asymmetry": 0.05, "isotope": "2H", "quadrupole_coupling_size_MHz": 0.198, "highest_NQR_line_MHz": 0.151}, "H3": {"Vzz_1e21_V_per_m2": 2.9, "asymmetry": 0.06, "isotope": "2H", "quadrupole_coupling_size_MHz": 0.2, "highest_NQR_line_MHz": 0.153}, "H4": {"Vzz_1e21_V_per_m2": 4.02, "asymmetry": 0.13, "isotope": "2H", "quadrupole_coupling_size_MHz": 0.278, "highest_NQR_line_MHz": 0.217}, "H5": {"Vzz_1e21_V_per_m2": 2.7, "asymmetry": 0.07, "isotope": "2H", "quadrupole_coupling_size_MHz": 0.187, "highest_NQR_line_MHz": 0.144}, "H6": {"Vzz_1e21_V_per_m2": 2.72, "asymmetry": 0.05, "isotope": "2H", "quadrupole_coupling_size_MHz": 0.188, "highest_NQR_line_MHz": 0.144}, "H7": {"Vzz_1e21_V_per_m2": 2.59, "asymmetry": 0.08, "isotope": "2H", "quadrupole_coupling_size_MHz": 0.179, "highest_NQR_line_MHz": 0.137}, "H8": {"Vzz_1e21_V_per_m2": 2.77, "asymmetry": 0.06, "isotope": "2H", "quadrupole_coupling_size_MHz": 0.191, "highest_NQR_line_MHz": 0.146}, "H9": {"Vzz_1e21_V_per_m2": 3.42, "asymmetry": 0.14, "isotope": "2H", "quadrupole_coupling_size_MHz": 0.237, "highest_NQR_line_MHz": 0.186}, "H10": {"Vzz_1e21_V_per_m2": 2.88, "asymmetry": 0.06, "isotope": "2H", "quadrupole_coupling_size_MHz": 0.199, "highest_NQR_line_MHz": 0.152}, "H11": {"Vzz_1e21_V_per_m2": 2.74, "asymmetry": 0.06, "isotope": "2H", "quadrupole_coupling_size_MHz": 0.189, "highest_NQR_line_MHz": 0.145}, "I1": {"Vzz_1e21_V_per_m2": 64.7, "asymmetry": 0.12, "isotope": "127I", "quadrupole_coupling_size_MHz": 1076, "highest_NQR_line_MHz": 322}, "I2": {"Vzz_1e21_V_per_m2": 68.0, "asymmetry": 0.05, "isotope": "127I", "quadrupole_coupling_size_MHz": 1132, "highest_NQR_line_MHz": 339}}}, "structure": {"cell": {"a": 7.768, "b": 10.338, "c": 11.653, "alpha": 75.25, "beta": 89.63, "gamma": 82.36}, "sites": [["Hg", "2i", 0.2323, 0.4675, 0.1663], ["C", "2i", 0.1188, 0.3153, 0.4587], ["C", "2i", 0.1481, 0.0894, 0.8057], ["C", "2i", 0.1869, 0.5908, 0.5275], ["C", "2i", 0.2075, 0.4609, 0.7112], ["C", "2i", 0.2012, 0.8134, 0.6974], ["C", "2i", 0.2175, 0.0042, 0.9094], ["C", "2i", 0.2704, 0.1715, 0.6089], ["C", "2i", 0.3016, 0.5, 0.6065], ["C", "2i", 0.3025, 0.8419, 0.6004], ["C", "2i", 0.3098, 0.7209, 0.787], ["C", "2i", 0.3945, 0.2382, 0.436], ["C", "2i", 0.3937, 0.9673, 0.8857], ["O", "2i", 0.2457, 0.0375, 0.3336], ["N", "2i", 0.0339, 0.6018, 0.5855], ["N", "2i", 0.0461, 0.5222, 0.6985], ["N", "2i", 0.1163, 0.241, 0.5693], ["N", "2i", 0.2524, 0.3198, 0.3866], ["N", "2i", 0.2805, 0.1002, 0.7269], ["N", "2i", 0.4143, 0.1646, 0.5475], ["N", "2i", 0.4319, 0.0251, 0.7758], ["N", "2i", 0.4625, 0.7681, 0.6342], ["N", "2i", 0.4673, 0.6932, 0.7488], ["H", "2i", 0.0196, 0.1426, 0.7797], ["H", "2i", 0.0677, 0.8547, 0.7035], ["H", "2i", 0.1527, 0.9711, 0.9915], ["H", "2i", 0.2091, 0.106, 0.2614], ["H", "2i", 0.1977, 0.6478, 0.4368], ["H", "2i", 0.252, 0.3916, 0.795], ["H", "2i", 0.2772, 0.9065, 0.5117], ["H", "2i", 0.2784, 0.6741, 0.8772], ["H", "2i", 0.359, 0.9977, 0.3125], ["H", "2i", 0.4359, 0.4659, 0.5938], ["H", "2i", 0.4929, 0.8994, 0.9439], ["I", "2i", 0.1407, 0.2942, 0.0504], ["I", "2i", 0.3297, 0.7002, 0.1819]], "relaxed_in": "r²SCAN+rVV10", "starting_structure": "a measured one from the Crystallography Open Database"}, "ground_state": {"method": "r²SCAN+rVV10", "program": "dft", "energy_above_hull_meV_per_atom": 252, "magnetic_order": "none"}, "notes_on_the_results": {"notes": ["Where the asymmetry is near 1, Vzz's sign and axis say little.", "The remaining notes are on the crystal's structure and ground state.", "Its volume ends 5% smaller than in the measured structure from which it began. The calculation leaves out thermal and zero-point expansion.", "The ground state's band edges weren't searched for again with spin–orbit coupling, so its gap with that may be too wide."]}, "run_times": {"this_property": ["r²SCAN+rVV10 single point with electric field gradients (72 atoms, 54 k-points): 26 s on 16 vCPUs (Intel Xeon)."]}}